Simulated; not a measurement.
{"formula": "Na2NiPoO6", "space_group": "P-31c", "property": "magnetic ground state among collinear orders", "method": {"name": "r²SCAN+U (U = 2.4 eV on Ni)", "program": "dft", "known_error": "On oxides and halides with a U in our tests, it told rightly whether a magnet has a net moment or is an antiferromagnet in 158 of 184, missed measured ordered moments by 0.3 μB on average, and gave an order to 10 of 11 that really have none."}, "notes": ["The values leave out spin–orbit coupling.", "Nearly all the compounds of Po from which the hull is built are copies of like elements' compounds, so a missing competing phase is likelier than usual.", "In a compound of low-spin Fe, Co or Ni without moments, the gap in r²SCAN+U can be too wide as well as too narrow."], "structure": {"cell": {"a": 5.203, "c": 10.493}, "sites": [["Na", "4f", "1/3", "2/3", 0.5349], ["Ni", "2c", "1/3", "2/3", 0.25], ["Po", "2a", 0, 0, 0.25], ["O", "12i", 0.058, 0.3602, 0.1454]], "relaxed_in": "r²SCAN+U (U = 2.4 eV on Ni)", "starting_structure": "a guess, made by putting other elements into another crystal's structure, with its cell estimated from like compounds, by learned potentials and a fit to DFT's volumes"}, "values": {"magnetic_order": "none", "kind_of_order_is_decided_in_this_method": true, "net_moment_μB_per_formula_unit": 0.0}, "ground_state": {"method": "r²SCAN+U", "program": "dft", "energy_above_hull_meV_per_atom": 23}, "notes_on_the_results": {"notes": ["No moments survive from a start with parallel spins."]}}